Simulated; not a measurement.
{"property": "core-level binding energies and their shifts (XPS)", "surface": "α-cristobalite SiO₂(101) with 4.9 OCH₃ per nm²", "species": "HBr (hydrogen bromide), after a reaction on the surface. It is split into CH3Br (with CH3 from the slab, with no bond to the surface) and H (bonded to the surface's O). Within the adsorbate 1 Br–H bond opened. Within the slab 1 C–O bond opened.", "structure_from": "r²SCAN+rVV10 in our DFT code relaxed it, after a search with a learned potential. That search was for the whole adsorbate and met this product on the way, so other products may lie lower, and the barrier to it wasn't calculated. In that functional it lies at -0.81 eV from the clean slab and the free adsorbate.", "series": ["Core levels of the products of the adsorption of the hydrogen halides on α-cristobalite SiO₂(101) with 4.9 OCH₃ per nm², changing the halogen", "Core levels of the products of the adsorption of HBr on α-cristobalite SiO₂(101), changing how the surface is ended"], "slab": "The slab was cut from the bulk crystal, with two sheets of tetrahedra. Its lowest layers are held at the bulk's places, and their cut bonds are capped with H. Its top was annealed with the learned potential PET-MAD-S 1.6, and r²SCAN+rVV10 then chose among several forms. Here its cell has 64 O, 32 Si, 33 H, 8 C and Br in all, on 1.63 nm², which makes 0.61 of the added species per nm².", "definition": "A binding energy is the energy that takes one electron out of that atom's core shell, with the other electrons relaxed and the nuclei held, as in the main line of an X-ray photoelectron spectrum (XPS). It counts from the clean face's vacuum level, with the substrate's own lines held where they are on the clean face, as spectra are aligned in practice. A measured spectrum counts from the sample's Fermi level, and so lies several eV lower, so it's the distances between the lines here, the substrate's included, that compare with one. A shift is this line less the other, so that a positive one is a higher binding energy. Its initial-state part is the change in the depth of the shell's Kohn–Sham level without a hole, and its final-state part is the rest, which is negative where the hole is better screened. Satellites, multiplets and vibrations are left out.", "method": "Plane-wave PAW DFT in VASP 6.6.1, in r²SCAN, HSE06 and PBEsol, all on that one structure, with a cutoff of 450 eV, real-space projectors, Gaussian smearing of 0.05 eV, the Γ point, and the Coulomb kernel cut off across the vacuum. The PAW files are O, Si_GW, H, C and Br_GW. Each energy is the difference of two self-consistent total energies, with and without the hole (ΔSCF). The hole is spherical and has no spin, and the rest of the core is frozen. The runs have no spin. The electron leaves the slab. Our own classical correction turns the thin slab, with a hole in every cell, into a thick solid with one hole. It treats the hole as a charge in a layered dielectric (after Komsa and Pasquarello, Phys. Rev. Lett. 110, 095505, 2013), whose permittivity is the slab's own answer to a field in r²SCAN. With a hole the bands' fillings are held, with few or no empty bands, so VASP's warnings of too few bands and of their order are expected. The energy is minimised until a step gains under 3 meV, or for at most 16 steps (twice, if those still gain over 30), in PBEsol from the ground state's orbitals, and then in each other functional from the last one's. That aims at the state which grows out of the ground state, though where the hole pulls an empty level down, electrons can drift into it. Charges are Bader's, from critic2, and count the hole's own. They're only a rough guide to a shift, since a hole makes its atom's basin swell, and the border between two atoms of one element moves easily. So a species' gain of Bader electrons overstates what the hole draws from the slab, most of all where its atom is bonded to the surface. A bond here is a distance within about 0.4 Å of the sum of two covalent radii.", "scale": "The calculation gives only differences, so each functional is made to match one measured line of each element, which no shift depends on: Br 3d5/2 at 77.36 eV in HBr gas (as given by Beach, 1985); C 1s at 290.84 eV in CH4 gas (as given by Wang and Chong, 2025); O 1s at 539.9 eV in H2O gas (as given by Ozaki et al., 2016); Si 2p3/2 at 107.1 eV in SiH4 gas (our estimate from the 107.3 eV that Ozaki et al., 2016 give for Si 2p, which we take for the doublet's centre).", "known_errors": "Our lab check was on OH, water and small molecules on oxides, half of them on TiO₂. r²SCAN missed 14 measured shifts between two lines of one element in one sample by 0.30 eV on average, or 11% of their mean size (HSE06 by 0.31 eV and PBEsol by 0.29 eV), and by 1.1 at most, and had the right sign in 14 of the 14 of 0.2 eV or more. It missed 4 distances between lines of unlike elements by 0.34 eV on average, or 0.16% (HSE06 by 0.26 eV and PBEsol by 0.53 eV), and by 0.5 at most. That met our own marks. It had no case like this one, with such a species on this sort of substrate, so these values' errors may be larger. On the molecules by which we chose the PAW files, r²SCAN's shifts differed on average from those of all-electron PySCF, whose whole core relaxes, by 0.08 eV for Br (3%; 4 molecules; 0.01 eV in the final-state part alone), 0.05 eV for C (1%; 10 molecules; 0.03 eV in the final-state part alone), 0.03 eV for O (2%; 8 molecules; 0.05 eV in the final-state part alone) and 0.18 eV for Si (7%; 6 molecules; 0.11 eV in the final-state part alone). In tests on a few insulators and semiconductors, a line moved by 0.03 eV on average and 0.16 at most with the holes twice as far apart, at the same coverage (21 holes, in PBEsol); by 0.03 eV on average and 0.10 at most with a thicker slab (9 holes, in PBEsol); by 0.01 eV on average and 0.08 at most with a finer k-mesh (15 holes, in PBEsol); by 0.03 eV on average and 0.13 at most with a cutoff of 600 eV and exact projectors (9 holes, in r²SCAN). Between our thin slabs of one compound, the distance of the substrate's own lines from each other varies by up to about 0.4 eV (0.7 in SrTiO₃). No shift of a surface species from a free molecule was checked against measurements, and such a one also has the error of the face's vacuum level. The lines are for this coverage, and include the field of the species in the other cells. In three PBEsol tests outside metals, a quarter of the coverage moved a line by 0.14 to 0.37 eV, or 14 to 27% of the species' change to the vacuum level. A line also depends on its structure: bonds 0.02 Å shorter moved one molecule's Hf 4f by 0.22 eV.", "substrate": {"about": "Its own lines are of a hole on one atom near the clean slab's middle, which is only 5 Å under its outermost atoms, moved by their initial-state shifts to the mean of that element's atoms there.", "binding_energy_eV": {"Si 2p3/2": {"r²SCAN": 107.61, "HSE06": 107.63, "PBEsol": 107.39}, "O 1s": {"r²SCAN": 536.85, "HSE06": 536.8, "PBEsol": 536.86}}, "electronic_permittivity_in_the_slab's_middle_in_r²SCAN": 2.2, "change_of_the_vacuum_level_from_the_clean_face's_in_r²SCAN_eV": 0.1}, "lines": [{"line": "Br 3d5/2", "atom": "Br1", "which_is": "Br, bonded to C of the surface", "atoms_like_it_with_itself": 1, "bond_lengths_ang": {"surface C": [1.96]}, "hydrogen_bonds": ["accepted from O, 2.40 Å from the H"], "height_over_the_clean_face's_outermost_heavy_atom_ang": 0.9, "binding_energy_eV": {"r²SCAN": 75.41, "HSE06": 75.41, "PBEsol": 75.45}, "shifts": [{"from": "free HBr's Br bonded to H", "eV": {"r²SCAN": -1.95, "HSE06": -1.95, "PBEsol": -1.91}, "initial-state_part_in_r²SCAN_eV": -0.5, "final-state_part_in_r²SCAN_eV": -1.45}], "in_r²SCAN": {"bader_charge_without_and_with_the_hole_e": [-0.18, 0.39], "species'_gain_of_bader_electrons_with_the_hole": 0.43, "correction_for_the_hole's_images_already_included_eV": 2.2}}, {"line": "C 1s", "atom": "C2", "which_is": "surface C bonded to 3 H, and to Br of the species", "atoms_like_it_with_itself": 1, "bond_lengths_ang": {"H": [1.08, 1.08, 1.08], "species Br": [1.96]}, "height_over_the_clean_face's_outermost_heavy_atom_ang": 0.4, "binding_energy_eV": {"r²SCAN": 290.9, "HSE06": 290.9, "PBEsol": 290.81}, "in_r²SCAN": {"bader_charge_without_and_with_the_hole_e": [-0.08, -0.99], "correction_for_the_hole's_images_already_included_eV": 2.17}}, {"line": "O 1s", "atom": "O3", "which_is": "surface O bonded to H and Si", "atoms_like_it_with_itself": 1, "bond_lengths_ang": {"H": [0.97], "Si": [1.62]}, "hydrogen_bonds": ["donated to Br, 2.40 Å from the H"], "height_over_the_clean_face's_outermost_heavy_atom_ang": -1.3, "binding_energy_eV": {"r²SCAN": 537.15, "HSE06": 537.13, "PBEsol": 537.11}, "shifts": [{"from": "the substrate's own line", "eV": {"r²SCAN": 0.3, "HSE06": 0.33, "PBEsol": 0.25}, "initial-state_part_in_r²SCAN_eV": -0.05, "final-state_part_in_r²SCAN_eV": 0.35}], "in_r²SCAN": {"bader_charge_without_and_with_the_hole_e": [-1.47, -0.85], "correction_for_the_hole's_images_already_included_eV": 2.02}}], "agreement_of_the_functionals": {"shifts_whose_sign_they_agree_on": 2, "shifts_whose_sign_they_disagree_on": 0, "their_mean_span": "0.06 eV, or 5% of the shifts' mean size"}, "clean_face's_top_atoms'_binding_energies_in_r²SCAN_eV": ["C bonded to 3 H and O, 0.0 Å deep: 291.12", "O bonded to C and Si, 0.8 Å deep: 537.05", "O bonded to 2 Si, 2.3 Å deep: 537.03", "O bonded to C and Si, 1.3 Å deep: 537.11", "O bonded to 2 Si, 2.7 Å deep: 536.99"], "structure": {"about": "In Å, with z along the outward normal. The atoms with lines are numbered, and the rest of the species and the slab's nearest atoms follow.", "cell_ang": [[12.857, 0.0, 0.0], [-2.052, 12.692, 0.0], [0.0, 0.0, 21.0]], "atoms": ["Br1 0.00 0.00 0.00", "C2 1.86 -0.33 -0.51", "O3 0.52 2.44 -2.20", "H 0.20 1.89 -1.47", "H 2.22 0.55 -1.04", "H 2.41 -0.51 0.40", "H 1.85 -1.20 -1.16", "Si 0.50 1.79 -3.68", "H 1.54 4.49 -1.23", "O 1.13 2.89 -4.68", "O 1.40 0.44 -3.75", "O -0.99 1.37 -4.16", "O 4.45 -0.88 -2.15", "H -1.79 4.27 -1.15", "H 4.22 -2.45 -0.80", "H -3.07 -0.31 -0.96", "H 5.12 -1.03 -0.23", "H 0.61 -3.43 -0.90", "Si 1.87 4.33 -4.68", "C 4.94 -1.68 -1.08", "O -2.29 3.60 -3.82", "C 1.37 5.52 -0.89", "O 0.29 -1.89 -3.17", "O 3.08 4.38 -3.62"]}, "run_times": ["the ground state of a slab in VASP, in PBEsol and then r²SCAN and then HSE06, with its answer to a field (138 atoms): 1,295 s on 16 vCPUs (AMD EPYC).", "a core hole of a slab in VASP, in PBEsol and then r²SCAN and then HSE06, 3 runs (138 atoms): 755 to 800 s each on 16 vCPUs (AMD EPYC, Intel Xeon)."]}